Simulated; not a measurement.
{"formula": "Ca5Ge3O11", "space_group": "P-1", "property": "band gap", "method": {"name": "HSE06, without phonons or spin–orbit coupling, but for the values that name the coupling", "program": "dft"}, "values": {"band_gap_eV": 5.19, "gap_type": "direct", "valence_top_at": "Γ", "conduction_bottom_at": "Γ", "least_direct_gap_eV": 5.19, "band_gap_with_spin_orbit_eV": 5.19}, "structure": {"cell": {"a": 6.959, "b": 6.983, "c": 11.016, "alpha": 85.4, "beta": 84.54, "gamma": 77.55}, "sites": [["Ca", "2i", 0.0044, 0.0318, 0.2433], ["Ca", "2i", 0.0753, 0.4511, 0.7543], ["Ca", "2i", 0.289, 0.7013, 0.0043], ["Ca", "2i", 0.3177, 0.6741, 0.4934], ["Ca", "2i", 0.4589, 0.0941, 0.7673], ["Ge", "2i", 0.194, 0.1829, 0.4636], ["Ge", "2i", 0.2063, 0.2138, 0.0158], ["Ge", "2i", 0.4536, 0.4268, 0.2674], ["O", "2i", 0.0103, 0.6868, 0.8948], ["O", "2i", 0.025, 0.7119, 0.6053], ["O", "2i", 0.1322, 0.1525, 0.8766], ["O", "2i", 0.165, 0.1577, 0.6211], ["O", "2i", 0.2473, 0.578, 0.2114], ["O", "2i", 0.2833, 0.9664, 0.3876], ["O", "2i", 0.2934, 0.994, 0.1027], ["O", "2i", 0.3657, 0.3415, 0.4237], ["O", "2i", 0.3737, 0.3617, 0.9629], ["O", "2i", 0.3996, 0.778, 0.7956], ["O", "2i", 0.4089, 0.427, 0.6695]], "relaxed_in": "r²SCAN", "starting_structure": "a measured one from the Crystallography Open Database"}, "ground_state": {"method": "r²SCAN", "program": "dft", "energy_above_hull_meV_per_atom": 10, "band_gap_eV": 4.11, "magnetic_order": "none"}, "notes_on_the_results": {"notes": ["Spin–orbit coupling doesn't change the gap in r²SCAN on this structure, and so is taken not to change HSE06's."], "on_the_method": {"known_error": "In our tests on crystals other than halides to which it gave 4 to 6 eV, HSE06 missed 14 measured band gaps by 0.4 eV on average, nearly always too narrow, and 28 edges of absorption by as much, either way."}}, "run_times": {"this_property": ["HSE06 single point with band energies (38 atoms, 12 k-points, bands at 2 k-points): 10 min on 16 vCPUs (Intel Xeon).", "r²SCAN+SOC single point with band energies (38 atoms, 18 k-points, with a search for the band edges): 38 min on 16 vCPUs (AMD EPYC).", "Together these used 13 vCPU-hours.", "Of these, the runs added for a study of the band edges with spin–orbit coupling used 10 vCPU-hours."]}}